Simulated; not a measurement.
{"formula": "TiGeO4", "space_group": "P2_1/c", "property": "point defect", "of": {"defect": "Cl on O's site", "site": ["O", "4e", 0.3534, 0.7023, 0.6571]}, "method": {"name": "r²SCAN supercell at one k-point, searched from several starting structures in PBEsol, relaxed in VASP, given its energies by single points in our DFT code, corrected for its size, and set against HSE06's band edges", "program": "VASP 6.6.1 for the supercells' structures, with our DFT code for their energies, our DFT code for the band edges and the permittivity, and pydefect 0.10.1 for the correction", "known_error": "Twenty donors' levels were 0.15 eV from measured ones on average, but the seven deeper than 0.1 eV were 0.4 off and the worst 1.4; formation energies were 0.5 eV off for Schottky and Frenkel pairs, nearly all in halides, and a like calculation of neutral oxygen vacancies was 0.8 eV off. All those tests but the oxygen vacancies' had VASP's energies for the supercells, and not our DFT code's. The cells weren't relaxed again in our DFT code, which would usually change the energies only slightly."}, "notes": ["Charges from +1 to −1 were calculated, in a supercell of 96 atoms whose images lie 10.7 Å apart. There, at one mean-value k-point, away from Γ, VASP relaxed eleven defect structures with PBEsol, and then, with r²SCAN, the best at each charge that the defect held. A relaxation stops, often at its first step in the second functional, once it is predicted to gain under 4 meV more in the first or 8 meV in the second, and that gain is counted. One that runs out of steps may have up to 50 meV left. The size correction (after Kumagai and Oba) uses a static permittivity of 33 to 188 by axis. Of two sites it is on the one that is lowest at a charge of +1, by 0.18 eV in PBEsol. Its other charges were started only there, and on another site its levels may differ.", "Only the nearest neighbours are listed, so longer bonds may be left out. In such a compound of Ti, HSE06's gap may be too wide as well as too narrow, and the levels' depths err with it. The edges' error also passes into the formation energies of charged states, and of those with a shallow or localised carrier.", "The remaining notes are on the crystal's structure and ground state.", "The gap in r²SCAN is typically 20 to 30% too narrow, by our tests."], "caution": "Some of these results are doubtful; see the notes after them.", "structure": {"cell": {"a": 5.373, "b": 4.492, "c": 5.347, "beta": 113.47}, "sites": [["Ti", "2a", 0, 0, 0], ["Ge", "2d", 0.5, 0, 0.5], ["O", "4e", 0.1603, 0.1864, 0.3554], ["O", "4e", 0.3534, 0.7023, 0.6571]], "relaxed_in": "r²SCAN", "starting_structure": "a calculated one from the Alexandria database"}, "values": {"host_band_gap_eV": 3.22, "stable_charges": [1, 0], "further_charges_may_be_stable": true, "transition_levels": [{"charges": "+1/0", "above_valence_band_eV": 3.13, "below_conduction_band_eV": 0.09, "kind": "electron localised at the defect"}], "formation_energy_with_fermi_level_at_valence_band_top_eV": {"+1": -0.15, "0": 2.98}, "formation_energy_with_fermi_level_in_mid_gap_eV": 1.46, "growth_for_these_energies": {"favours_the_defect": "most", "chemical_potentials_from_elements_at_0_K_eV": {"Cl": -1.37, "O": -2.73}, "in_equilibrium_with": ["the phases into which the crystal would decompose, in its place", "elemental Ge", "solid GeO₂ from the Materials Project", "solid GeCl₄ from the Materials Project"]}, "unpaired_electrons": {"+1": 0, "0": 1}}, "ground_state": {"method": "r²SCAN", "program": "our DFT code", "energy_above_hull_meV_per_atom": 46, "magnetic_order": "none"}, "notes_on_the_results": {"notes": ["Aligned by the mean electrostatic potential, HSE06's valence-band top lies 0.76 eV below r²SCAN's, and its conduction-band bottom 0.53 eV above r²SCAN's, whose gap is 1.93 eV with the supercell's settings. Unless it is said below, a deep level stays put while those edges move, so its depth changes by that edge's shift.", "The formation energies and levels are from single points in our DFT code with r²SCAN, at the same k-point, on the structures that VASP relaxed: the perfect cell's and the defect's at a charge of +1, and also as the trapped electron distorts it. The elements' energies are our DFT code's too, as the chemical potentials are. The structures, the spins and the orbitals that decide which states count are VASP's. So are r²SCAN's own gap and band edges above.", "At the level (+1/0) the electron is localised on a single Ti (one with 1 Cl and 5 O neighbours). Its energy is taken from the orbital that it fills, in the distorted cell with that orbital empty, since r²SCAN would spread it out, and moves with the conduction-band bottom from r²SCAN to HSE06. It isn't known whether the defect can turn negative, since no starting structure put a second electron into the first one's distortion.", "At a charge of +1, it has 2 Ge at 2.20 to 2.23 Å, 1 Ti at 2.32 Å and 1 O at 2.57 Å, where O had 2 Ge at 1.91 Å, 1 Ti at 1.97 Å and 1 O at 2.48 Å. At a charge of 0 the defect has the localised electron. 76% of its orbital is on one Ti. The Ti's 5 bonds to O, of 1.81 to 2.05 Å, change by between −0.03 and +0.12 Å, and its bond to Cl, of 2.32 Å, shortens by 0.05 Å.", "These energies put the crystal 46 meV per atom above its competing phases of other formulas, so it is taken as level with them, which narrows the chemical potentials' range or fixes them.", "At a charge of −1 the extra electrons spread widely from each of the search's usual starting structures that settled in PBEsol, whose conduction band lies too low. So four distorted starting structures were relaxed again at a k-point where that band lies 0.07 eV higher. None gave a settled structure with those electrons localised in the gap. A DX centre isn't ruled out.", "These further numbers aren't settled. The distortion that traps the electron costs 0.74 eV, so that its light would peak at 2.39 eV.", "Cl₂ and O₂ are taken as no richer than at 1000 K and 1 bar, and all else is at 0 K. With the Fermi level less than 0.15 eV above the valence-band top its energy is below zero, so it would form until it had pushed the Fermi level back. The supercell's shape and volume were held, and the strain around this Cl reaches its images, so the formation energies may be too high or too low."]}, "run_times": {"this_property": ["Our DFT code, r²SCAN single point (12 atoms, 72 k-points): 7 s on 4 vCPUs (Intel Xeon).", "Our DFT code, HSE06 single point with band energies (12 atoms, 90 k-points, bands at 1 k-point): 43 s on 16 vCPUs (Intel Xeon).", "Our DFT code, r²SCAN single point with band energies (12 atoms, 160 k-points, bands at 4 k-points): 13 s on 4 vCPUs (Intel Xeon).", "Our DFT code, r²SCAN DFPT Γ-point phonons, permittivity and Born charges with their ground state (12 atoms, 120 k-points, further k-points of its own for the field's response): 38 s on 16 vCPUs (AMD EPYC).", "Our DFT code, r²SCAN DFPT Γ-point phonons with their ground state (12 atoms, 480 k-points): 62 s on 16 vCPUs (AMD EPYC).", "pydefect, finite-size charge corrections, 14 runs: 2 to 4 s each on 4 vCPUs, summing to 34 s.", "Our DFT code, r²SCAN single point, 3 runs (96 atoms, 1 k-point): from 26 s (charged cell) to 2.5 min on 4 vCPUs (Intel Xeon), summing to 3.3 min.", "Our DFT code, r²SCAN single point with band energies (12 atoms, 160 k-points, bands at 18 k-points): 21 s on 4 vCPUs (Intel Xeon).", "Its runs, timed or not, include those on the perfect crystal, and any on an element, but not those behind its hull of competing phases."]}}